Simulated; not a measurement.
{"formula": "Na3MgMn2O6", "space_group": "P1", "property": "magnetic ordering temperature, exchange couplings and magnons", "method": {"name": "r²SCAN+U (U = 1.7 eV on Mn) fit to collinear orders' energies, with a classical Monte Carlo", "program": "The DFT code and UppASD 6.0.2", "known_error": "On oxides and fluorides with a U it was mostly too low, and came within a quarter of the measured ordering temperature for 7 of 9 in our first test but only 1 of 11 in a second, where it gave 0.1 to 2 times the measured one, and it was far too high for a ferromagnetic iodide."}, "notes": ["These values belong to the calculated collinear order, which may well not be the real one, and another order would have others.", "The couplings are from the energies of collinear orders, with the relaxed crystal held. 27 runs were made, in cells of up to 24 atoms. The k-meshes have 40 to 80 points.", "The Curie–Weiss temperature is much rougher than an ordering temperature, and can have the wrong sign where couplings compete.", "A coupling's neighbours are the number of such pairs that an atom of its first site has, on average.", "With a U the couplings and magnons may still be too strong. Classical spins order too low, which can hide that in the temperature.", "An element's sites are numbered as they come in the structure.", "The remaining notes are on the crystal's structure and ground state.", "In our tests on oxides, the gap in r²SCAN with a U missed measured ones by 0.5 eV on average, and was about as often too wide as too narrow.", "r²SCAN+U can choose the wrong magnetic order, or give one to a crystal that really has none."], "caution": "Some of these results are doubtful; see the notes after them.", "values": {"neel_temperature_K": 39, "mean_field_temperature_K": 101, "curie_weiss_temperature_K": 51, "model_keeps_the_order": null, "magnon_bandwidth_meV": null, "mean_spins_with_what_they_induce_μB": {"Mn1": 4.0, "Mn2": 3.0}, "chief_couplings": [{"pair": "Mn1–Mn2", "distance_Å": 2.95, "neighbours": 1, "spins": "opposed", "J_meV": -7.7}, {"pair": "Mn1–Mn2", "distance_Å": 3.02, "neighbours": 1, "spins": "parallel", "J_meV": 10.4}, {"pair": "Mn1–Mn2", "distance_Å": 3.02, "neighbours": 1, "spins": "parallel", "J_meV": 9.2}, {"pair": "Mn1–Mn2", "distance_Å": 5.55, "neighbours": 1, "spins": "parallel", "J_meV": 0.09}, {"pair": "Mn1–Mn2", "distance_Å": 5.87, "neighbours": 1, "spins": "opposed", "J_meV": 0.47}, {"pair": "Mn1–Mn2", "distance_Å": 6.3, "neighbours": 1, "spins": "opposed", "J_meV": 0.16}, {"pair": "Mn1–Mn1", "distance_Å": 5.14, "neighbours": 2, "spins": "opposed", "J_meV": 0.29}, {"pair": "Mn1–Mn1", "distance_Å": 5.14, "neighbours": 2, "spins": "opposed", "J_meV": 0.19}, {"pair": "Mn2–Mn2", "distance_Å": 5.14, "neighbours": 2, "spins": "opposed", "J_meV": 0.23}, {"pair": "Mn2–Mn2", "distance_Å": 5.14, "neighbours": 2, "spins": "opposed", "J_meV": 0.19}, {"pair": "Mn2–Mn2", "distance_Å": 5.29, "neighbours": 2, "spins": "parallel", "J_meV": 0.16}]}, "structure": {"cell": {"a": 5.139, "b": 5.145, "c": 5.557, "alpha": 72.52, "beta": 80.84, "gamma": 61.85}, "sites": [["Na", "1a", 0, 0, 0], ["Na", "1a", 0.3287, 0.3361, -0.0006], ["Na", "1a", 0.6676, 0.6698, 0.992], ["Mg", "1a", 0.9978, 0.5015, 0.4976], ["Mn", "1a", 0.3354, 0.8394, 0.4971], ["Mn", "1a", 0.669, 0.1745, 0.4967], ["O", "1a", 0.3526, 0.0903, 0.6939], ["O", "1a", 0.3565, 0.5578, 0.3074], ["O", "1a", 0.6513, 0.9216, 0.3022], ["O", "1a", 0.6746, 0.4008, 0.7063], ["O", "1a", 0.9681, 0.2506, 0.2865], ["O", "1a", 0.9918, 0.7971, 0.6859]], "relaxed_in": "r²SCAN+U (U = 1.7 eV on Mn)", "starting_structure": "a guess, made by putting other elements into another crystal's structure, and relaxing or resizing it with learned potentials"}, "ground_state": {"method": "r²SCAN+U", "program": "dft", "energy_above_hull_meV_per_atom": 0, "magnetic_order": "antiferromagnetic"}, "notes_on_the_results": {"notes": ["They are fitted to E = −Σ J e·e over pairs of unit vectors, so a positive J favours parallel spins. There are 16 couplings, out to 6.3 Å, which take in those of longer bonds. Of the couplings, 5 are too small to tell from none, and taken as none. The fit has no separate term for 4 bonds within that reach, the shortest at 6.05 Å, so their couplings are either missing or taken in by others. The fit misses the energies by 0.09 meV per spin, where those energies span 27 meV per spin.", "All of one atom's couplings add up to: Mn1 +25.8, Mn2 +26.3 meV. In such a sum each counts as positive where it favours this order. In the model, parallel spins lie 6.2 meV per spin above this order, with the structure held.", "Cooled in UppASD, the model ends in another collinear order, 0.07 meV per spin below this order. That gain is 0.5% of the cooled state's energy. In that state the Mn1–Mn2 pairs at 5.55 Å that are parallel in this order have a mean cosine of −1.00, and the Mn1–Mn2 pairs at 6.30 Å that are opposed in this order have a mean cosine of +1.00. The gain is under twice what the fit misses its own energies by, so it doesn't show which state is really lower.", "In a classical Monte Carlo (UppASD) the cooled state orders at 39 K, against 101 K in mean field. That state isn't the collinear order that was calculated, but is nearly level with it and has no net moment either, so its temperatures are taken for the crystal's. In one direction its order has next to no stiffness, since its layers or chains are hardly coupled or since couplings cancel, and a lone layer or chain of such spins never quite orders. So the Monte Carlo's figure is only an estimate: the temperature at which the order spreads across the finite sample that was simulated, or across one of its layers. Whether and where the real crystal orders would depend on its anisotropy and on quantum fluctuations, which are left out.", "With the same couplings, quantum spins that all had one S would have mean-field and Curie–Weiss temperatures (S + 1)/S times as large as these classical ones. But the model's moments differ in size, and if the real spins do too, no such factor holds."]}, "run_times": {"this_property": ["r²SCAN+U single point, 25 runs (24 atoms, spin-polarised): from 7 s (40 k-points) to 31 s (48 k-points) on 16 vCPUs, summing to 7.6 min.", "r²SCAN+U single point, 2 runs (12 atoms, 80 k-points, spin-polarised): 38 to 57 s each on 4 vCPUs (Intel Xeon).", "UppASD, classical Heisenberg Monte Carlo temperature scan with the model's ground state (4 spins and 22 couplings per cell, supercells of some thousands of spins): 31 s on 16 vCPUs (Intel Xeon).", "Together these used 2.3 vCPU-hours."]}}